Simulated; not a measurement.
{"formula": "YTe2Se", "space_group": "Cmcm", "property": "electric field gradients and quadrupole couplings", "method": {"name": "r²SCAN+rVV10", "program": "dft", "known_error": "In our tests on 74 crystals, 83 quadrupole couplings of various elements lay typically 10% from the measured ones, and within 25% four times in five, though small ones can be far off."}, "notes": ["The gradients are for atoms at rest. Vzz is the tensor's principal value of largest size. A site's number counts its element's sites in the structure's order.", "Spin–orbit coupling is left out, which can move the gradients at and beside Te. In our tests it moved some heavy elements' by next to nothing, and Bi's in Bi₂Se₃ by over half."], "caution": "Some of these results are doubtful; see the notes after them.", "structure": {"cell": {"a": 4.181, "b": 24.848, "c": 4.287}, "sites": [["Y", "4c", 0, 0.1787, 0.25], ["Te", "4c", 0, 0.5752, 0.25], ["Te", "4c", 0, 0.9248, 0.25], ["Se", "4c", 0, 0.2942, 0.25]], "relaxed_in": "r²SCAN+rVV10", "starting_structure": "a calculated one from the Alexandria database"}, "values": {"sites": {"Y": {"Vzz_1e21_V_per_m2": -3.18, "asymmetry": 0.01}, "Te1": {"Vzz_1e21_V_per_m2": -56.8, "asymmetry": 0.12}, "Te2": {"Vzz_1e21_V_per_m2": -58.1, "asymmetry": 0.02}, "Se": {"Vzz_1e21_V_per_m2": -7.9, "asymmetry": 0.22, "Vzz_axis": "along b (towards a neighbouring Y)"}}}, "ground_state": {"method": "r²SCAN+rVV10", "program": "dft", "energy_above_hull_meV_per_atom": 28, "magnetic_order": "none"}, "notes_on_the_results": {"notes": ["By Löwdin's projections, Se's p orbital along the axis of Vzz holds 1.63 electrons, and the two across it 1.58 each on average. These counts move charge from anions to cations, so they compare only between sites with like neighbours, and to about 0.03 electron. In our tests an imbalance of under 0.2 electron followed the gradient poorly.", "At Y, Te1 and Te2, a coarser mesh of k-points may change the gradient by up to a quarter, or by 0.04 × 10²¹ V/m² where it is small."]}, "run_times": {"this_property": ["r²SCAN+rVV10 single point with electric field gradients, 2 runs (8 atoms): 19 s (810 k-points) and 24 s (1,760 k-points) on 16 vCPUs (AMD EPYC).", "r²SCAN+rVV10 single point (8 atoms, 480 k-points): 15 s on 16 vCPUs (AMD EPYC).", "Together these used 15 vCPU-minutes."]}}